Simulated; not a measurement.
{"formula": "BiMg2CrO6", "space_group": "Cmcm", "property": "magnetic ground state among collinear orders", "method": {"name": "r²SCAN+U (U = 1 eV on Cr)", "program": "dft", "known_error": "On oxides and halides with a U in our tests, it told rightly whether a magnet has a net moment or is an antiferromagnet in 158 of 184, missed measured ordered moments by 0.3 μB on average, and gave an order to 10 of 11 that really have none. Its competing phases and elements may have used one too. Put on one zero, their energies agreed within 0.13 meV per atom in nine of ten, but about one magnetic run in fifty ended in another state."}, "notes": ["The moments are spins alone, and a site's is that within a sphere whose radius is about 0.4 of its atom's shortest bond.", "The values with spin–orbit coupling rest on a further run, with no atom moved and the spins started along c. All the others leave it out."], "caution": "Some of these results are doubtful; see the notes after them.", "values": {"magnetic_order": "ferromagnetic", "kind_of_order_is_decided_in_this_method": false, "net_moment_μB_per_formula_unit": 1.0, "magnetisation_T": 0.088, "site_moments_μB": {"Cr": 0.77}, "with_spin_orbit": {"sizes_of_spin_moments_μB": {"Cr": 0.77}, "net_spin_moment_μB_per_formula_unit": 1.0}, "without_it_on_the_same_k_points": {"sizes_of_spin_moments_μB": {"Cr": 0.77}, "net_spin_moment_μB_per_formula_unit": 1.0}, "list_of_orders": [{"order": "spins opposed in none of the Cr–Cr pairs at 4.97 Å, all at 5.57 Å and all at 7.33 Å", "energy_meV_per_magnetic_atom": -0.1}, {"order": "parallel spins", "energy_meV_per_magnetic_atom": 0}, {"order": "spins opposed in half of the Cr–Cr pairs at 4.97 Å, half at 5.57 Å and half at 7.33 Å", "energy_meV_per_magnetic_atom": 0.5}, {"order": "spins opposed in half of the Cr–Cr pairs at 4.97 Å, half at 5.57 Å and all at 7.33 Å", "energy_meV_per_magnetic_atom": 0.5}, {"order": "spins opposed in all of the Cr–Cr pairs at 4.97 Å, all at 5.57 Å and none at 7.33 Å", "energy_meV_per_magnetic_atom": 2.8}]}, "structure": {"cell": {"a": 7.923, "b": 12.336, "c": 5.4}, "sites": [["Bi", "4c", 0, 0.0928, 0.25], ["Mg", "8g", 0.1936, 0.4112, 0.25], ["Cr", "4c", 0, 0.6974, 0.25], ["O", "8e", 0.1687, 0, 0], ["O", "8f", 0, 0.3843, 0.0073], ["O", "8g", 0.1695, 0.7781, 0.25]], "relaxed_in": "r²SCAN+U (U = 1 eV on Cr)", "starting_structure": "a calculated one from the Open Quantum Materials Database"}, "ground_state": {"method": "r²SCAN+U", "program": "dft", "energy_above_hull_meV_per_atom": 58}, "notes_on_the_results": {"notes": ["By their coarse meshes of k-points, the list's energies can be several meV off.", "The magnetic order is undecided, since the lowest states are too close to rank with confidence. One of them has opposed spins and no net moment, and the values are for another.", "No state is clearly lower than this one, of those found from 15 collinear starts. The list's distances and energies, per Cr, are from rougher runs with fewer k-points, on the structure relaxed from parallel spins. With the full k-points, and relaxed only where that promised a gain, the best other state lies 0.1 meV per Cr lower. That is so slight that parallel spins are shown by convention. The gap depends on the order: in r²SCAN+U and on the same k-points, another state, with opposed spins and no net moment, has a gap that is 0.13 eV wider. The list leaves out further states, from +0.6 up.", "The electrons with a U may settle in several states, and this is the lowest that a search found in this cell.", "In our tests on oxides of tetravalent or pentavalent Cr, so narrow a gap in r²SCAN with a U was typically a quarter of HSE06's. So it may be several times too narrow, though the only one that we could set against measurement was too wide."]}}